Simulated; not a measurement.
{"formula": "GeSi7O16", "space_group": "P3_121", "property": "a calculation that gave no result", "of": {"calculation": "a search for hops corrected by DFT", "settings": {"ion": "O", "by": "vacancy", "directions": 1}}, "method": {"name": "a search for hops corrected by DFT, for the crystal as relaxed in r²SCAN", "program": "UPET 0.3.1, and the DFT code"}, "notes": ["The remaining notes are on the crystal's structure and ground state.", "The gap in r²SCAN is typically 20 to 30% too narrow, by our tests."], "structure": {"cell": {"a": 9.863, "c": 10.869}, "sites": [["Ge", "3a", 0.2342, 0, "1/3"], ["Si", "3a", 0.7353, 0, "1/3"], ["Si", "3b", 0.236, 0, "5/6"], ["Si", "3b", 0.7286, 0, "5/6"], ["Si", "6c", 0.2319, 0.5015, 0.3364], ["Si", "6c", 0.2345, 0.501, 0.8372], ["O", "6c", 0.0569, 0.8515, 0.28], ["O", "6c", 0.0657, 0.3689, 0.7857], ["O", "6c", 0.0721, 0.3667, 0.2747], ["O", "6c", 0.0735, 0.8663, 0.7739], ["O", "6c", 0.1336, 0.7057, 0.6092], ["O", "6c", 0.1417, 0.7081, 0.1136], ["O", "6c", 0.2057, 0.6379, 0.3937], ["O", "6c", 0.2106, 0.6373, 0.8961]], "relaxed_in": "r²SCAN", "starting_structure": "an ordered model of a disordered alloy, made by putting other elements into a structure from the Materials Project or the Crystallography Open Database and relaxing it with the learned potential PET-OMat"}, "ground_state": {"method": "r²SCAN", "program": "dft", "energy_above_hull_meV_per_atom": 13, "magnetic_order": "none"}, "notes_on_the_results": {"notes": ["No barrier is given for O by vacancies, since DFT didn't settle the vacancy in 10 steps from the learned potential's structure. The search ran in the learned potential PET-MAD, in a supercell of 72 atoms that repeats every 9.9 Å, with the crystal's lattice held. The vacancy is made by removing O²⁻, against a uniform background charge. O has covalent bonds here, so a real vacancy may take a lower charge. As the potential relaxes it in this supercell, without DFT, the vacancy is lowest at O1. It is 0.09 eV higher at O2, 1.37 eV higher at O8, 1.39 eV higher at O5 and 1.56 eV higher at O7. In r²SCAN, O1 is the lowest, and O6 is 0.09 eV higher, O8 is 0.19 eV higher, O7 is 0.19 eV higher, O2 is 0.28 eV higher, O3 is 0.29 eV higher, O5 is 0.47 eV higher and O4 is 0.47 eV higher. As DFT relaxed O1, an atom moved 1.2 Å, so its energy may be another form's. As DFT relaxed O2, an atom moved 1.1 Å, so its energy may be another form's. As DFT relaxed O8, an atom moved 1.4 Å, so its energy may be another form's. As DFT relaxed O5, an atom moved 1.1 Å, so its energy may be another form's. As DFT relaxed O7, an atom moved 1.7 Å, so its energy may be another form's. As DFT relaxed O6, an atom moved 1.6 Å, so its energy may be another form's. As DFT relaxed O4, an atom moved 1.2 Å, so its energy may be another form's. As DFT relaxed O3, an atom moved 1.8 Å, so its energy may be another form's. Energies are counted from the vacancy's lowest form, and the potential's values, in the same supercell, are in brackets. Those values and all of the potential's other figures below come from structures that the potential relaxed and DFT didn't. The vacancy's hop calculated in r²SCAN is one from O1 to O1, of 2.65 Å, with its saddle at 2.54 eV (3.53). DFT's steps broke off before they had settled the lowest vacancy, the form that is 0.28 eV higher, the form that is 0.19 eV higher, the form that is 0.19 eV higher, the form that is 0.09 eV higher, the form that is 0.47 eV higher and the form that is 0.29 eV higher, so each of those energies is only the last step's, and is no result. The potential's own energies, on structures that it relaxed and DFT didn't, give 3.53 eV in this supercell. Taken as they stand, DFT's give a path along c at 2.54 eV. That figure comes from a run that broke down, so it is no result. The path also needs 1 other kind of hop, with a lower saddle, which only the potential calculated. The potential's own figures are also in doubt, since the top of a hop that may decide the barrier changes from 0.87 to 9.79 eV between supercells of 72 and 216 atoms. Within one search, any second potential only recalculates the energies, with no atom moved, and its figures aren't given here."]}, "run_times": {"this_calculation": ["The learned potential PET-MAD, relaxations and nudged elastic bands for a vacancy's hops, then single points of the smaller cell in PET-OMat (71 atoms, at least 31 paths, minima and saddles relaxed again with 215 atoms): 2.1 h on 16 vCPUs (Intel Xeon).", "The learned potential PET-MAD, finite-difference Hessian to precondition DFT's steps, 9 runs (71 atoms): 52 to 85 s each on 4 vCPUs (AMD EPYC), summing to 11 min.", "r²SCAN single point, 97 runs (71 atoms, 1 k-point, charged cell): 13 to 25 s each on 4 vCPUs (AMD EPYC), summing to 32 min.", "Together these used 37 vCPU-hours."]}}